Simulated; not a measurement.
{"formula": "AgCl", "space_group": "Fm-3m", "property": "sound speeds, the Debye temperature, and rough estimates of the thermal conductivity", "method": {"name": "Christoffel's equation for sound, starting from the crystal as relaxed in vdW-DF3-opt2", "program": "VASP 6.6.1", "run_in": "vdW-DF3-opt2", "by_quantity": ["Debye temperature, longitudinal speed of sound, transverse speed of sound: vdW-DF3-opt2, from the elastic constants"], "in_general": "The elastic constants, from strained cells in the ground state's own method, give the speeds and the Debye temperature. Cahill's model gives the conductivity of a glass, and Slack's formula a rough one for the crystal, with no scattering calculated and the anharmonicity guessed from Poisson's ratio. In our test on 51 measured crystals, with r²SCAN's elastic constants, Slack's was typically off by a factor of 2.6, either way. The ground state's own program gives the stresses. Our own scripts fit the elastic constants to them, and apply the published formulas."}, "caution": "Some of these results are doubtful; see the notes after them.", "values": {"longitudinal_sound_speed_of_a_polycrystal_in_km/s": 3.33, "shear_sound_speed_of_a_polycrystal_in_km/s": 1.19, "Debye_mean_of_the_sound_speeds_in_km/s": 1.31, "highest_sound_speed_in_any_direction_in_km/s": 3.62, "lowest_sound_speed_in_any_direction_in_km/s": 0.91, "acoustic_impedance_of_a_polycrystal_in_MRayl": 18.9, "Debye_temperature_from_the_elastic_constants_in_K": 141, "least_lattice_thermal_conductivity_at_300_K_by_Cahill's_model_in_W/(m_K)": 0.4, "lattice_thermal_conductivity_at_300_K_by_Slack's_formula_in_W/(m_K)": 0.4}, "structure": {"cell": {"a": 5.512}, "sites": [["Ag", "4a", 0, 0, 0], ["Cl", "4b", 0.5, 0.5, 0.5]], "relaxed_in": "vdW-DF3-opt2", "starting_structure": "a measured one from the Crystallography Open Database"}, "notes_on_the_results": {"notes": ["Sound, from the elastic constants by VASP's vdW-DF3-opt2: in a polycrystal 3.33 km/s lengthwise and 1.19 in shear, from a bulk modulus of 52.3 GPa, a shear modulus of 8.0 GPa and a density of 5.69 g/cm³. Its acoustic impedance is 18.9 MRayl.", "The three waves' speeds in km/s are 3.62, 0.91 and 0.91 along a. Over all directions they range from 0.91 to 3.62.", "Debye temperature: 141 K, from a mean speed of 1.31 km/s, which is over the single crystal's directions and weights the slowest waves most.", "Cahill's model gives 0.40 W/(m K) at 300 K for the conductivity that its lattice would have as a glass, which is roughly the least that it could have.", "Slack's formula gives 0.38 W/(m K) at 300 K, for 2 atoms in the primitive cell and a Grüneisen parameter of 2.97, which is only guessed from Poisson's ratio, 0.43. No scattering of phonons was calculated. That is under the value for a glass, so one of the two estimates has failed here."]}, "run_times": {"this_calculation": ["The learned potential PET-OMat, finite-difference Hessian to precondition DFT's relaxation, 2 runs (2 atoms): 1 s each on 4 vCPUs (AMD EPYC).", "VASP, vdW-DF3-opt2 relaxation in a fixed cell for the elastic constants, 2 runs (2 atoms, 11×11×11 k-mesh, 1 step): 31 to 54 s each on 16 vCPUs.", "Together these used 23 vCPU-minutes."]}}